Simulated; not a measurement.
{"formula": "CaPdIn2", "space_group": "Cmcm", "property": "dilute substitutional solute", "of": {"solute": "Si"}, "method": {"name": "r²SCAN supercell, relaxed in a fixed cell and corrected for its strain", "program": "dft", "known_error": "In pure non-magnetic metals, plain r²SCAN missed 22 measured heats of solution by 0.13 eV on average and up to 0.5, 32 changes of volume by 0.6 Å³ and up to 3.8, with transition metals' the worst, and 18 bindings with a vacancy by 0.07 eV and up to 0.2, and all three heats at saturation were 0.3 to 0.7 eV too high; no compound was checked."}, "notes": ["One atom of Si took the place of one of In or Pd or Ca in a supercell of 48 atoms that repeats every 10.4 Å, and the atoms were relaxed in the fixed cell. Each of three unlike sites was calculated."], "values": {"replaces": "In", "heat_of_solution_from_its_element_eV": -0.02, "chemical_potential_of_the_replaced_atom_for_that_heat_from_its_element_eV": -0.55, "heat_of_solution_at_saturation_eV": 0.6, "change_of_volume_Å3_per_solute_atom": -8.7}, "structure": {"cell": {"a": 4.471, "b": 10.432, "c": 7.799}, "sites": [["Ca", "4c", 0, 0.0659, 0.25], ["Pd", "4c", 0, 0.7836, 0.25], ["In", "8f", 0, 0.3548, 0.0532]], "relaxed_in": "r²SCAN", "starting_structure": "a calculated one from the Materials Project"}, "ground_state": {"method": "r²SCAN", "program": "dft", "energy_above_hull_meV_per_atom": 0, "magnetic_order": "none"}, "notes_on_the_results": {"notes": ["Its heat of solution on In is −0.02 eV, counted from Si (space group Fd-3m). That is for the growth of the host that favours the solute most, with a chemical potential, counted from the element at 0 K, of −0.55 eV for In, in equilibrium with solid CaPdIn from the Materials Project. The heat would be 0.43 eV on Pd and 1.47 eV on Ca, in the growth that favours each. So those differences needn't be site preferences. The Si prefers the site of In to that of Pd by 0.86 eV where the host is grown poorest in In, the site of In to that of Pd by 0.45 eV where it is poorest in Pd, and the site of In to that of Pd by 0.10 eV where it is poorest in Ca. At saturation the heat on In is 0.60 eV, with chemical potentials, counted from the elements at 0 K, of −0.27 eV for Si and −0.21 eV for In, in equilibrium with solid CaIn₂ from the Materials Project and solid CaPd₂Si₂ from the Materials Project. The higher the heat at saturation, the less dissolves.", "With the Si on In, relaxing moves the nearest atoms: 3 Pd by 0.22 Å inwards; 4 In by 0.04 Å outwards on average. The Si ends 0.16 Å off the site, and as nearest neighbours has 3 Pd at 2.53 Å, 4 In at 3.02 to 3.30 Å and 3 Ca at 3.22 to 3.28 Å. By the cell's stress and the host's bulk modulus, each atom of Si would shrink the crystal by 8.7 Å³, or 38% of a mean atom's volume. For the fixed cell's strain, 0.01 eV has been taken off its energy there. This state has no moments, and no run started with one on the solute.", "On Pd the Si would change the volume by +2.0 Å³, and has 6 In at 2.83 to 2.89 Å and 3 Ca at 3.02 to 3.20 Å. On Ca it would change the volume by −10.5 Å³, and has 3 Pd at 2.54 to 2.75 Å and 10 In at 3.23 to 3.63 Å.", "No site between the atoms was calculated. Each cell was relaxed again after the Si had been pushed 0.3 Å off its place, so that no symmetry could hold it. That gained no more than 0.02 eV. A lower form may still have been missed. Zero-point motion and the entropy of vibrations are left out."]}, "run_times": {"this_property": ["Choice of a supercell: 2 s on 16 vCPUs (AMD EPYC).", "r²SCAN single point, 9 runs: from 33 s (8 atoms, 864 k-points) to 2.7 min (48 atoms, 144 k-points) on 16 vCPUs (AMD EPYC), summing to 10 min.", "r²SCAN relaxation in a fixed cell, 9 runs (48 atoms, 16 k-points): from 31 s (4 steps) to 83 s (6 steps) on 16 vCPUs (AMD EPYC), summing to 6.9 min.", "Together these used 4.5 vCPU-hours.", "Its runs, timed or not, include those on the perfect crystal, but not any shared ones behind its elements' energies and its competing phases."]}}